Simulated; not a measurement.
{"formula": "ScPt5Al", "space_group": "P4/mmm", "property": "plasma frequency and Fermi velocity", "method": {"name": "r²SCAN", "program": "The DFT code and BoltzTraP2 26.3.1", "known_error": "In our tests on 28 metals, its plasma frequencies missed the measured ones by 13% in the median and were mostly too high, most of all in the magnets Fe and FeSn, at 1.7 and 2.6 times the measured."}, "notes": ["BoltzTraP2 interpolated the bands from 1092 irreducible k-points. The sums over the Fermi surface are at 300 K, without spin–orbit coupling. The plasma frequency is Drude's, unscreened. All electrons are taken to have one mean free path λ, which isn't calculated. Correlations that make electrons heavier are left out."], "values": {"plasma_frequency_eV": 4.82, "rms_fermi_velocity_1e5_m_per_s": 4.94, "resistivity_times_mean_free_path_1e-16_ohm_m2": 12.0, "lowest_plasma_frequency_eV": 3.99, "highest_plasma_frequency_eV": 5.19, "resistivity_times_mean_free_path_along_best_axis_1e-16_ohm_m2": 11.2, "resistivity_times_mean_free_path_along_worst_axis_1e-16_ohm_m2": 13.7}, "structure": {"cell": {"a": 3.962, "c": 7.144}, "sites": [["Sc", "1a", 0, 0, 0], ["Pt", "1c", 0.5, 0.5, 0], ["Pt", "4i", 0, 0.5, 0.2845], ["Al", "1d", 0.5, 0.5, 0.5]], "relaxed_in": "r²SCAN", "starting_structure": "a calculated one from the Alexandria database"}, "ground_state": {"method": "r²SCAN", "program": "dft", "energy_above_hull_meV_per_atom": 72, "magnetic_order": "none"}, "notes_on_the_results": {"notes": ["The plasma frequency is 5.19 eV in the ab plane and 3.99 along c, with a root mean square of 4.82. On their own k-mesh, these sums have 0.59 states per eV and atom at the Fermi level.", "The resistivity times λ is 11.2 × 10⁻¹⁶ Ω m² in the ab plane and 13.7 along c, with a harmonic mean of 12.0."]}, "run_times": {"this_property": ["r²SCAN single point with band energies, 2 runs (7 atoms, 384 k-points): 19 s (bands at 75 k-points) and 29 s (bands at 175 k-points) on 4 vCPUs (Intel Xeon).", "r²SCAN single point with band energies, 5 runs (7 atoms, 384 k-points): from 5 s to 15 s (both of those: bands at 320 k-points) on 16 vCPUs, summing to 49 s.", "BoltzTraP2, band interpolation and Boltzmann transport, 4 runs (7 atoms, 5 bands): from 9 s (75 irreducible k-points) to 14 s (1,092 irreducible k-points) on 4 vCPUs (AMD EPYC), summing to 42 s.", "Together these used 19 vCPU-minutes."]}}